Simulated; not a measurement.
{"formula": "Li4IBrCl2", "space_group": "Pmn2_1", "property": "relaxed structure and formation energy", "method": {"name": "r²SCAN+rVV10", "program": "dft"}, "notes": ["A learned potential took the relaxation's first steps, and DFT finished it. No distortion of lower symmetry was looked for, except any that an order of spins or orbitals brings, so the crystal may be unstable against one.", "The values with spin–orbit coupling rest on a further run, with no atom moved. All the others leave it out.", "The hull is built from a list of measured and predicted phases of these elements, in the same method. Most of those were relaxed by a learned potential and then loosely by DFT, which in a few left the potential's cell as it was.", "A label such as Li1 counts that element's sites, in the structure's order.", "The formation energy is relative to bcc Li, solid I₂, solid Br₂ and Cl₂ molecules.", "Our list of phases has no other structure of this formula, so none was compared.", "The gap of a halide in r²SCAN+rVV10 is typically 25 to 35% too narrow, by our tests.", "With spin–orbit coupling a gap in r²SCAN+rVV10 is usually too narrow, so it needn't be nearer the real one than the gap without."], "structure": {"cell": {"a": 8.243, "b": 7.074, "c": 6.549}, "sites": [["Li", "2a", 0, 0.1694, 0], ["Li", "2a", 0, 0.7967, 0.4567], ["Li", "4b", 0.2368, 0.6405, 0.9274], ["I", "2a", 0, 0.1696, 0.5725], ["Br", "2a", 0, 0.8148, 0.0714], ["Cl", "4b", 0.2492, 0.3353, 0.0693]], "relaxed_in": "r²SCAN+rVV10", "before_relaxation": {"source": "a calculated one from the Alexandria database", "space_group": "Pmn2_1", "cell": {"a": 8.29, "b": 7.242, "c": 6.686}, "sites": [["Li", "2a", 0, 0.1717, 0], ["Li", "2a", 0, 0.7984, 0.4602], ["Li", "4b", 0.2375, 0.6413, 0.9327], ["I", "2a", 0, 0.1664, 0.5783], ["Br", "2a", 0, 0.8192, 0.0767], ["Cl", "4b", 0.2494, 0.3383, 0.0755]]}}, "values": {"formation_energy_eV_per_atom": -1.814, "energy_above_hull_meV_per_atom": 24, "cohesive_energy_eV_per_atom": 3.32, "band_gap_eV": 5.31, "gap_is_direct": false, "least_direct_gap_eV": 5.38, "density_g_per_cm3": 2.66, "volume_Å3_per_atom": 23.87, "magnetic_order": "none", "formation_energy_with_spin_orbit_eV_per_atom": -1.809, "band_gap_with_spin_orbit_eV": 5.19, "least_direct_gap_with_spin_orbit_eV": 5.19, "dimensions_of_bonding": 3, "is_polar": true, "nearest_neighbours_Å": {"Li–Cl": 2.35, "Li–Br": 2.49, "Li–I": 2.72}, "neighbours": {"Li1": "2 Cl at 2.41 Å, 1 Br at 2.55 Å and 1 I at 2.80 Å [LiCl₂BrI, with angles of 101, 116 and 117°]", "Li2": "2 Cl at 2.39 Å, 1 Br at 2.53 Å and 1 I at 2.74 Å [LiCl₂BrI tetrahedron, angles 103 to 120°]", "Li3": "2 Cl at 2.35 Å, 1 Br at 2.49 Å and 1 I at 2.72 Å [LiCl₂BrI tetrahedron, angles 104 to 117°]", "I": "4 Li (2 at 2.72, 1 at 2.74 and 1 at 2.80 Å)", "Br": "4 Li (2 at 2.49, 1 at 2.53 and 1 at 2.55 Å)", "Cl": "4 Li (2 at 2.35, 1 at 2.39 and 1 at 2.41 Å)"}, "shortest_distances_of_other_pairs_Å": {"Li–Li": 3.78}, "lowest_mixture_of_other_formulas": [{"formula": "LiCl", "space_group": "Fm-3m", "share_of_atoms": 0.5, "formation_energy_eV_per_atom": -2.126, "structure_is_from": "the Materials Project"}, {"formula": "LiBr", "space_group": "Fm-3m", "share_of_atoms": 0.25, "formation_energy_eV_per_atom": -1.736, "structure_is_from": "the Materials Project"}, {"formula": "LiI", "space_group": "Fm-3m", "share_of_atoms": 0.25, "formation_energy_eV_per_atom": -1.365, "structure_is_from": "the Materials Project"}], "energy_above_that_mixture_meV_per_atom": 24}, "notes_on_the_results": {"notes": ["Through its 1 I, 1 Br and 2 Cl, each Li shares corners with 12 Li (Li–Cl/Br/I–Li 103 to 119°).", "No moments survive from a start with parallel spins.", "The band gap is indirect, from the zone-boundary point k = (0, 0.5, 0) to Γ. The least direct gap lies at Γ. Here k is in the reciprocal axes of the conventional cell."], "on_the_method": {"known_error": "On compounds with a large volume per atom in our tests, it missed measured formation enthalpies by 0.06 eV per atom and volumes by 1.7% on average. Its competing phases and elements may have used any of our builds. Put on one zero, their energies agreed within 0.13 meV per atom in nine of ten, but about one magnetic run in fifty ended in another state."}}, "run_times": {"relaxation_and_ground_state": ["The learned potential PET-MAD, first guess at the structure, which DFT may not use (16 atoms): 26 s on 4 vCPUs (Intel Xeon).", "r²SCAN+rVV10 single point, 3 runs (16 atoms): from 12 s (3×3×3 k-mesh) to 36 s (36 k-points, spin-polarised) on 4 vCPUs (Intel Xeon), summing to 75 s.", "r²SCAN+rVV10 relaxation (16 atoms, 36 k-points, 5 steps): 8 s on 16 vCPUs (AMD EPYC).", "r²SCAN+rVV10 single point with band energies (16 atoms, 36 k-points, bands at 66 k-points): 10 s on 16 vCPUs (AMD EPYC).", "r²SCAN+rVV10 single point with band energies (16 atoms, 36 k-points, bands at 15 k-points): 27 s on 4 vCPUs (Intel Xeon).", "r²SCAN+rVV10+SOC single point with band energies, 2 runs (16 atoms, 3×3×3 k-mesh): 11 s (with a search for the band edges over many further k-points) and 16 s (bands at 14 k-points) on 16 vCPUs (Intel Xeon).", "Together these used 21 vCPU-minutes."]}}